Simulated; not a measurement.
{"formula": "K2MgSiO4", "space_group": "Pca2_1", "property": "relaxed structure and formation energy", "method": {"name": "r²SCAN", "program": "dft", "known_error": "On oxides and halides in our tests, it missed measured formation enthalpies by 0.07 eV per atom and volumes by 1% on average. Its competing phases and elements may have used any of our builds. Put on one zero, their energies agreed within 0.13 meV per atom in nine of ten, but about one magnetic run in fifty ended in another state."}, "notes": ["A learned potential took the relaxation's first steps, and DFT finished it. No distortion of lower symmetry was looked for, except any that an order of spins or orbitals brings, so the crystal may be unstable against one.", "The hull is built from a list of measured and predicted phases of these elements, in the same method. Most of those were relaxed by a learned potential and then loosely by DFT, which in a few left the potential's cell as it was.", "A label such as K1 counts that element's sites, in the structure's order.", "The formation energy is relative to bcc K, hcp Mg, diamond Si and O₂ molecules.", "Our list of phases has no other structure of this formula, so none was compared.", "The gap in r²SCAN is typically 20 to 30% too narrow, by our tests."], "structure": {"cell": {"a": 10.944, "b": 5.45, "c": 15.606}, "sites": [["K", "4a", 0.0118, 0.0064, 0], ["K", "4a", 0.0123, 0.5048, 0.3764], ["K", "4a", 0.2351, 0.5546, 0.7529], ["K", "4a", 0.2393, 0.0463, 0.622], ["Mg", "4a", 0.0093, 0.5088, 0.1272], ["Mg", "4a", 0.2396, 0.0349, 0.8749], ["Si", "4a", 0.0071, 0.0097, 0.2496], ["Si", "4a", 0.235, 0.5299, 0.503], ["O", "4a", 0.0126, 0.28, 0.7255], ["O", "4a", 0.0227, 0.8249, 0.6644], ["O", "4a", 0.0854, 0.9182, 0.8281], ["O", "4a", 0.1051, 0.4127, 0.5359], ["O", "4a", 0.148, 0.0638, 0.2799], ["O", "4a", 0.1737, 0.559, 0.0853], ["O", "4a", 0.2066, 0.3455, 0.9309], ["O", "4a", 0.2084, 0.7988, 0.4602]], "relaxed_in": "r²SCAN", "before_relaxation": {"source": "a calculated one from the Materials Project", "space_group": "Pca2_1", "cell": {"a": 11.113, "b": 5.538, "c": 15.782}, "sites": [["K", "4a", 0.0082, 0.0064, 0], ["K", "4a", 0.0099, 0.5046, 0.3769], ["K", "4a", 0.2351, 0.5514, 0.7527], ["K", "4a", 0.2395, 0.0431, 0.6223], ["Mg", "4a", 0.0096, 0.5083, 0.1275], ["Mg", "4a", 0.2392, 0.0315, 0.875], ["Si", "4a", 0.0077, 0.0091, 0.2498], ["Si", "4a", 0.2352, 0.5266, 0.5032], ["O", "4a", 0.0122, 0.2789, 0.7255], ["O", "4a", 0.0212, 0.8248, 0.6648], ["O", "4a", 0.0849, 0.9186, 0.828], ["O", "4a", 0.1054, 0.4131, 0.5366], ["O", "4a", 0.1479, 0.0609, 0.2805], ["O", "4a", 0.1736, 0.5563, 0.0852], ["O", "4a", 0.2073, 0.3403, 0.9318], ["O", "4a", 0.2094, 0.7932, 0.4596]]}}, "values": {"formation_energy_eV_per_atom": -2.668, "energy_above_hull_meV_per_atom": 0, "cohesive_energy_eV_per_atom": 5.1, "band_gap_eV": 4.9, "gap_is_direct": true, "least_direct_gap_eV": 4.9, "density_g_per_cm3": 2.78, "volume_Å3_per_atom": 14.54, "magnetic_order": "none", "dimensions_of_bonding": 3, "is_polar": true, "nearest_neighbours_Å": {"Si–O": 1.63, "Mg–O": 1.93, "K–O": 2.64}, "neighbours": {"K1": "7 O at 2.68 to 3.32 Å, 1 Mg at 3.17 Å and 4 K at 3.30 to 3.40 Å [1 more O at 3.46 Å]", "K2": "6 O at 2.64 to 3.20 Å and 1 Si at 3.14 Å [2 more O at 3.31 to 3.41 Å]", "K3": "8 O at 2.80 to 3.20 Å [1 more O at 3.55 Å]", "K4": "8 O at 2.74 to 3.25 Å and 1 Si at 3.22 Å [1 more O at 3.45 Å]", "Mg1 and Mg2": "4 O at 1.93 to 1.95 Å [MgO₄ tetrahedron, angles 107 to 114°]", "Si1 and Si2": "4 O at 1.63 to 1.64 Å [SiO₄ tetrahedron]", "O1, O2, O5, O6 and O8": "1 Si at 1.63 to 1.64 Å, 1 Mg at 1.93 to 1.94 Å and 4 K at 2.64 to 3.32 Å", "O3 and O4": "1 Si at 1.64 Å, 1 Mg at 1.94 to 1.95 Å and 3 K at 2.65 to 2.84 Å", "O7": "1 Si at 1.64 Å, 1 Mg at 1.94 Å and 3 K (1 at 2.67 and 2 at 3.02 Å)"}, "shortest_distances_of_other_pairs_Å": {"Mg–Si": 3.31}, "lowest_mixture_of_other_formulas": [{"formula": "K2SiO3", "space_group": "Cmce", "share_of_atoms": 0.75, "formation_energy_eV_per_atom": -2.538, "structure_is_by_analogy": true}, {"formula": "MgO", "space_group": "Fm-3m", "share_of_atoms": 0.25, "formation_energy_eV_per_atom": -2.973, "structure_is_from": "the Materials Project"}], "energy_above_that_mixture_meV_per_atom": -22}, "notes_on_the_results": {"notes": ["Through its 4 O, each Mg shares corners with 4 Si. Through its 4 O, each Si shares corners with 4 Mg. That count leaves out K.", "The K₂SiO₃ in the mixture lies 5 meV per atom below a measured form, which is in space group P2_1/c (COD 1530995).", "The relaxed crystal is itself among the listed phases, one from the Materials Project, and the Materials Project or the COD lists a sample in its space group.", "No moments survive from a start with parallel spins.", "The band gap is direct, at Γ."]}, "run_times": {"relaxation_and_ground_state": ["The learned potential PET-MAD, first guess at the structure, which DFT may not use (64 atoms): 14 s on 4 vCPUs (AMD EPYC).", "r²SCAN single point, 2 runs (64 atoms): 25 s (12 k-points, spin-polarised) and 31 s (48 k-points) on 16 vCPUs (AMD EPYC).", "r²SCAN relaxation (64 atoms, 12 k-points, 4 steps): 28 s on 16 vCPUs (AMD EPYC).", "r²SCAN single point with band energies, 2 runs (64 atoms, 12 k-points): 13 s (bands at 4 k-points) and 45 s (bands at 39 k-points) on 16 vCPUs (AMD EPYC).", "Together these used 39 vCPU-minutes."]}}